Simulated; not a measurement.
{"formula": "CsAgCo2Cl6", "space_group": "C2/c", "property": "magnetic ground state among collinear orders", "method": {"name": "r²SCAN+U+rVV10 (U = 2.3 eV on Co)", "program": "dft", "known_error": "On oxides and halides with a U in our tests, it told rightly whether a magnet has a net moment or is an antiferromagnet in 158 of 184, missed measured ordered moments by 0.3 μB on average, and gave an order to 10 of 11 that really have none. Its competing phases and elements may have used any of our builds. Put on one zero, their energies agreed within 0.13 meV per atom in nine of ten, but about one magnetic run in fifty ended in another state."}, "notes": ["The moments are spins alone, and a site's is that within a sphere whose radius is about 0.4 of its atom's shortest bond.", "A label such as Cl1 counts that element's sites, in the structure's order.", "In our tests on five chlorides and bromides, the gap in r²SCAN with a U was up to 1.5 eV too narrow."], "caution": "Some of these results are doubtful; see the notes after them.", "values": {"magnetic_order": "antiferromagnetic", "kind_of_order_is_decided_in_this_method": true, "net_moment_μB_per_formula_unit": 0.0, "site_moments_μB": {"Co": [2.57, -2.57], "Cl1": [0.04, -0.04], "Cl3": [0.05, -0.05]}, "list_of_orders": [{"order": "the ground state's order (spins opposed in all of the Co–Co pairs at 4.14 Å, all at 4.87 Å and none at 5.56 Å)", "energy_meV_per_magnetic_atom": -15.4}, {"order": "spins opposed in all of the Co–Co pairs at 4.14 Å, none at 4.87 Å and none at 5.56 Å", "energy_meV_per_magnetic_atom": -15.1}, {"order": "spins opposed in all of the Co–Co pairs at 4.14 Å, none at 4.87 Å and all at 5.56 Å", "energy_meV_per_magnetic_atom": -15.1}, {"order": "spins opposed in all of the Co–Co pairs at 4.14 Å, all at 4.87 Å and all at 5.56 Å", "energy_meV_per_magnetic_atom": -15.1}, {"order": "parallel spins", "energy_meV_per_magnetic_atom": 0}]}, "structure": {"cell": {"a": 13.207, "b": 12.16, "c": 7.046, "beta": 106.33}, "sites": [["Cs", "4e", 0, 0.2029, 0.25], ["Ag", "4e", 0, 0.6097, 0.25], ["Co", "8f", 0.215, 0.0893, 0.7858], ["Cl", "8f", 0.1102, 0.4343, 0.1292], ["Cl", "8f", 0.1354, 0.0233, 0.0168], ["Cl", "8f", 0.1649, 0.2649, 0.7141]], "relaxed_in": "r²SCAN+U+rVV10 (U = 2.3 eV on Co)", "starting_structure": "a calculated one from the Alexandria database"}, "ground_state": {"method": "r²SCAN+U+rVV10", "program": "dft", "energy_above_hull_meV_per_atom": 60}, "notes_on_the_results": {"notes": ["By their coarse meshes of k-points, the list's energies can be several meV off.", "Spins are opposed in all of the Co–Co pairs at 4.14 Å and in all at 4.87 Å. The spins form alternating (001) layers, 3.4 Å apart.", "This is the lowest state found from 11 collinear starts. The list's distances and energies, per Co, are from rougher runs with fewer k-points, on the structure relaxed from parallel spins. With the full k-points, and relaxed only where that promised a gain, this state lies 15.4 meV per Co below parallel spins. Relaxing this order promised next to no gain, so its structure is the one to which the parallel start relaxed. The list leaves out further states, from −8.1 up.", "The electrons with a U may settle in several states, and this is the lowest that a search found in this cell."]}}